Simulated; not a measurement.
{"formula": "PdCuAu14", "space_group": "P4/mmm", "property": "Mössbauer parameters", "of": {"nucleus": "197Au"}, "method": {"name": "r²SCAN", "program": "dft", "known_error": "Those of linear gold(I) were 11 to 38% too small, and those of square-planar gold(III) up to 1.9 mm/s off, most of all where the measured one is near zero."}, "notes": ["Spin–orbit coupling is left out, which can move the gradients at and beside Au. In our tests it moved some heavy elements' by next to nothing, and Bi's in Bi₂Se₃ by over half."], "caution": "Some of these results are doubtful; see the notes after them.", "values": {"sites": {"Au1": {"isomer_shift_mm_per_s": null, "quadrupole_splitting_mm_per_s": 0.2, "Vzz_1e21_V_per_m2": 1.9, "asymmetry": 0, "Vzz_axis": "along c"}, "Au2": {"isomer_shift_mm_per_s": null, "quadrupole_splitting_mm_per_s": -0.1, "Vzz_1e21_V_per_m2": -0.9, "asymmetry": 0, "Vzz_axis": "along c"}, "Au3": {"isomer_shift_mm_per_s": null, "quadrupole_splitting_mm_per_s": 0.07, "Vzz_1e21_V_per_m2": 0.68, "asymmetry": 0.18, "Vzz_axis": "along c"}, "Au4": {"isomer_shift_mm_per_s": null, "quadrupole_splitting_mm_per_s": 0.63, "Vzz_1e21_V_per_m2": 5.72, "asymmetry": 0.51, "Vzz_axis": "at right angles to c (towards a neighbouring Cu)"}, "Au5": {"isomer_shift_mm_per_s": null, "quadrupole_splitting_mm_per_s": 0.36, "Vzz_1e21_V_per_m2": 3.31, "asymmetry": 0.48, "Vzz_axis": "along its bonds to Au and Cu"}}}, "structure": {"cell": {"a": 5.772, "c": 8.183}, "sites": [["Pd", "1a", 0, 0, 0], ["Cu", "1c", 0.5, 0.5, 0], ["Au", "1b", 0, 0, 0.5], ["Au", "1d", 0.5, 0.5, 0.5], ["Au", "2e", 0, 0.5, 0.5], ["Au", "2f", 0, 0.5, 0], ["Au", "8r", 0.2521, 0.2521, 0.2427]], "relaxed_in": "r²SCAN", "starting_structure": "a calculated one from the Alexandria database"}, "ground_state": {"method": "r²SCAN", "program": "dft", "energy_above_hull_meV_per_atom": 6, "magnetic_order": "none"}, "notes_on_the_results": {"notes": ["The parameters are for atoms at rest. Velocities are for the γ ray of 77.3 keV. The splitting has the sign of eQVzz, for the ground level's tabulated quadrupole moment Q of +547 mb (Stone, IAEA, INDC(NDS)-0833, 2021). A site's number counts its element's sites in the structure's order.", "At Au1 the isomer shift comes out as −0.84 mm/s.", "At Au2 the isomer shift comes out as −0.99 mm/s.", "At Au2, a coarser mesh of k-points changes the quadrupole splitting by 0.01 mm/s.", "At Au3 the isomer shift comes out as −0.80 mm/s.", "At Au3, a coarser mesh of k-points changes the quadrupole splitting by 0.01 mm/s.", "At Au4 the isomer shift comes out as −0.20 mm/s.", "At Au4, a coarser mesh of k-points changes the quadrupole splitting by 0.04 mm/s.", "At Au5 the isomer shift comes out as −0.46 mm/s.", "At Au5, a coarser mesh of k-points changes the quadrupole splitting by 0.04 mm/s.", "By Löwdin's projections in the DFT code, Au1's d orbitals hold 9.78 electrons, and dxy + dx²−y² − (dxz + dyz)/2 − dz² is 0.00, with z along the axis of Vzz; Au4's d orbitals hold 9.76 electrons, and dxy + dx²−y² − (dxz + dyz)/2 − dz² is −0.01, with z along the axis of Vzz; Au5's d orbitals hold 9.77 electrons, and dxy + dx²−y² − (dxz + dyz)/2 − dz² is 0.00, with z along the axis of Vzz. These counts move charge from anions to cations, so they compare only between sites with like neighbours, and to about 0.03 electron. A positive imbalance makes Vzz more positive, but uneven p orbitals, which aren't counted, often outweigh it.", "The isomer shift is against a source in Pt, from the density at the nucleus by a straight line that is fitted to the measured shifts of 12 sites. It misses those by nearly a fifth of their range, so the shift isn't given as a value."]}, "run_times": {"this_property": ["r²SCAN single point with electric field gradients (16 atoms, 720 k-points): 2.5 min on 4 vCPUs (Intel Xeon).", "r²SCAN single point with electric field gradients on a coarser k-mesh as a check (16 atoms, 360 k-points): 73 s on 4 vCPUs (Intel Xeon).", "r²SCAN single point (16 atoms, 768 k-points): 39 s on 16 vCPUs (AMD EPYC).", "Together these used 25 vCPU-minutes."]}}